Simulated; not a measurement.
{"what": "the C 1s and Si 2p XPS lines at a defect", "defect": "a dangling bond on C, backed by three Si", "place": "1.0 Å into the 4H-SiC from interface 2, the C face, (000-1), of 4H-SiC under nitrided SiO₂", "stack": "nitrided SiO₂ on the polar faces of 4H-SiC", "series": ["XPS lines: the dangling bonds of one stack, in a stack of nitrided SiO₂ on the polar faces of 4H-SiC"], "model": "The clean cell has 283 atoms and is 11.1 × 11.1 Å in the plane. It repeats 15 Å of 4H-SiC and 12 Å of amorphous SiO₂, with no vacuum. In the plane the 4H-SiC has r²SCAN's lattice constant (a = 3.078 Å). The film is one small, fully bonded network of about 2.3 g/cm³, which stands in for the glass. It has five N atoms near interface 1, but its band edges and permittivity are taken as the pure oxide's. Interface 1 has six Si–O and five Si–N bonds to the film, with one C adatom on three Si. Interface 2 has three C–Si and three C–O bonds to the film, with eight threefold N atoms in place of C. The cell is one of 48 networks that were annealed by switching bonds under a model of springs, with three H atoms on chosen sorts of site. The learned potential PET-MAD relaxed the lowest, and r²SCAN chose among eight for a low energy, a clean gap, a small field in the channel and a usual density. The cell was aged until 47 anneals and pushes with PET-MAD proposed nothing that r²SCAN put 0.01 eV lower. r²SCAN then relaxed its atoms and its period. A real interface has many local structures, and this is only one.", "method": "XPS binding energies by ΔSCF in VASP 6.6.1, with plane waves to 420 eV and PAW potentials, in the screened hybrid HSE06, the meta-GGA r²SCAN and the GGA PBEsol, each self-consistent. A binding energy is the total energy with one core electron taken from one atom, less the ground state's, with the atoms held. The valence electrons relax about the hole. The hole is spherical and has no spin, and the other core electrons are frozen, so there are no multiplets, spin–orbit splittings, satellites or widths. The structures were relaxed beforehand in our DFT code's HSE06. The runs have the one k-point (¼, ¼, ¼). The electron leaves the cell, and the hole's periodic images are removed by this study's own solution of Komsa and Pasquarello's model, with the layers' calculated optical permittivities. That leaves a lone hole at its nearest interface, with the thick layer on each side going on for ever, and with any layer of under 8.5 Å between them as it is. No layer has free carriers. The defect has the lowest form that a search found near its site, from starts that were built by rule or proposed by learned potentials. It's named as it was built, and its bonds show what it became. Only a few of the added and near atoms have a hole. Most near ones were picked for a bond to an added atom or for the largest change of their potential in our DFT code, so they aren't typical. Each charge has the spin that a search for lower electronic states found in our DFT code, and keeps it with the hole. Of the charges that stayed at the defect, those given are up to three that HSE06 has lowest as the Fermi level crosses the gap of 4H-SiC, with the one at its top, and the neutral one of a bare O vacancy. None under −4 was tried, and those over +4 only for some impurities and added protons. The defect's own images are removed by that model too, with static permittivities, and its cell is lined up with the clean stack at the far atoms. The PAW files are C, H, N, O and Si_GW. VASP's warning from BRMIX comes once, as a charged cell's run starts from neutral atoms' densities, and is harmless there. Where mixing didn't settle, a run went on by direct minimisation, and any error from FEXCP is that first try's.", "known_errors": "Against measurements, this study's HSE06 values (r²SCAN's at metals) were off on average by 0.32 eV (28.4%) in 55 shifts of atoms at interfaces or defects (with the right sign in 50 of the 51 of 0.3 eV or more), 0.33 eV (12.1%) in 16 shifts between layers (with the right sign in 16 of the 16 of 0.3 eV or more) and 0.42 eV (42% of a typical shift of 1 eV) in 38 lines counted from another element's or from a metal's Fermi level. Our marks are 25% with nine right signs in ten for each of the first two groups, and 0.5 eV for the third. By those, the first misses. Without GeO₂'s values, whose miss led us to change Ge's PAW file, the first group was 0.29 eV (26.6%) off, and the first misses. 49 more measured values have no calculated one. A measured peak's assignment to a bonding is itself often inferred, and some were measured on another shell, as Ga's and Ge's 3d. Of the shifts in the first two groups, Si's 36 were 0.20 eV (10.8%) off. As a test of the frozen core, HSE06's shifts between gas molecules were set against all-electron ΔSCF in PySCF: C 1s was, on average over 6 shifts, 0.09 eV (2%) off, mostly too large; Si 2p was, on average over 5 shifts, 0.26 eV (12%) too large. In r²SCAN, a cell of twice the area moved six shifts in three clean stacks by up to 0.04 eV (4% of a shift of 1 eV), and a 4 × 4 mesh of k-points by up to 0.01. A shift between two layers includes this model's interface dipole. Its error can only be judged from the band offsets, which have the functional's own error too. Over this study's defects the size checks average 0.02, 0.03 and 0.07 eV at charges 0, ±1 and ±2 (about 9, 3 and 6% of the initial-state changes), though far-reaching forms have none. At ±3 and ±4, where few have one, the correction for the defect's images averages 0.4 eV (25%). No higher charge has one, so those are the least sure. ", "notes": ["An unpaired electron splits the lines of the atoms that it lies on, and the values are of the mean.", "No value is given where it wasn't run, as r²SCAN's hole had drawn electrons into an empty level. That is so in HSE06 for C3 in charge 0.", "No value is given where the hole pulls an empty level under the filled ones, and draws electrons into it, which sudden photoemission need not do. That is so in r²SCAN and PBEsol for C3 in charge 0, and in PBEsol for Si17 in charge 0."], "conventions": "A shift is positive where the binding energy is higher, and counts from a layer's mean line in the clean stack: C 1s and Si 2p from that of the 4H-SiC. A mean line is that of the layer's regular inner atoms, with their mean initial state and the mean screening of up to three of them. A shift's initial-state part is that of the core's Kohn–Sham level in the ground state, and its final-state part is the rest, which comes from how the hole is screened. Each binding energy is calculated as a difference from the same line in a gas, and put on an absolute scale by the measured C 1s at 290.91 eV in CH₄ (as given in Huang, J. Chem. Theory Comput., 20, 7990, 2024) and Si 2p at 107.3 eV in SiH₄ (as given in Ozaki, arXiv:1607.05544, 2016). A shift uses no measured value. The valence edge of 4H-SiC is its bulk's, at the layer's middle in the clean stack, in each functional's own bands, and a crystal's includes spin–orbit coupling. Its distance from this cell's last filled level is our DFT code's, with r²SCAN's for PBEsol. A measurement from the Fermi level is higher by that level's height over the edge. An IAO charge is an atom's charge in our DFT code's intrinsic atomic orbitals, in HSE06, without the hole. Atoms keep their numbers in the clean stack. A depth counts from the plane that divides two layers, which an interface's own atoms can lie on either side of. Interface 1 is the Si face, (0001), of 4H-SiC under nitrided SiO₂. Interface 2 is the C face, (000-1), of 4H-SiC under nitrided SiO₂. Added atoms follow the last. A change is an atom's binding energy with the defect, less its own in the clean stack. Places in Å count from the defect's centre, with z across the layers. A size check is what a cell of twice the area, relaxed again, would add to a line's initial-state part, going by the potential at that atom in our DFT code's HSE06. The values don't include it.", "mean_lines_of_the_clean_stack": [{"line": "Si 2p", "layer": "4H-SiC", "inner_atoms": 60, "of_which_a_hole_counts_in_the_mean": 1, "shift_eV": "the zero", "Si 2p binding energy from the valence edge of 4H-SiC, eV": {"HSE06": 99.23, "r²SCAN": 99.57, "PBEsol": 99.78}, "standard_deviation_of_their_initial_state_shifts_in_PBEsol_eV": 0.13, "slope_of_the_layer's_initial_state_shifts_along_z_in_PBEsol_eV_per_nm": -0.12, "part of the line that is screening by the other layers, in the continuum model, eV": 0.04}, {"line": "C 1s", "layer": "4H-SiC", "inner_atoms": 60, "of_which_a_hole_counts_in_the_mean": 1, "shift_eV": "the zero", "C 1s binding energy from the valence edge of 4H-SiC, eV": {"HSE06": 281.51, "r²SCAN": 281.8, "PBEsol": 282.26}, "standard_deviation_of_their_initial_state_shifts_in_PBEsol_eV": 0.09, "slope_of_the_layer's_initial_state_shifts_along_z_in_PBEsol_eV_per_nm": -0.12, "part of the line that is screening by the other layers, in the continuum model, eV": 0.04}, {"line": "Si 2p", "layer": "amorphous SiO₂", "inner_atoms": 17, "of_which_a_hole_counts_in_the_mean": 3, "shift_eV": {"HSE06": 2.66, "r²SCAN": 2.72, "PBEsol": 2.51}, "Si 2p binding energy from the valence edge of 4H-SiC, eV": {"HSE06": 101.89, "r²SCAN": 102.29, "PBEsol": 102.29}, "standard_deviation_of_their_initial_state_shifts_in_PBEsol_eV": 0.18, "slope_of_the_layer's_initial_state_shifts_along_z_in_PBEsol_eV_per_nm": -0.11, "part of the line that is screening by the other layers, in the continuum model, eV": -0.16}], "the_same_atoms_in_the_clean_stack": [{"atom": "C3", "place": "0.9 Å into the 4H-SiC from interface 2", "bonds_angstrom": {"H184": 1.09, "Si17": 1.87, "Si20": 1.876, "Si18": 1.916}, "iao_charge": -0.97, "C 1s shift, eV": {"HSE06": 0.53, "r²SCAN": 0.56, "PBEsol": 0.49}, "parts_of_PBEsol's_shift_eV": {"initial_state": 0.14, "final_state": 0.35}}, {"atom": "Si17", "place": "1.4 Å into the 4H-SiC from interface 2", "bonds_angstrom": {"C32": 1.865, "C3": 1.87, "C13": 1.883, "C2": 1.93}, "iao_charge": 1.05, "Si 2p shift, eV": {"HSE06": 0.26, "r²SCAN": 0.25, "PBEsol": 0.26}, "parts_of_PBEsol's_shift_eV": {"initial_state": 0.14, "final_state": 0.12}}], "with_the_defect": [{"charge": "0", "net_spin_moment_mu_B": 1, "hirshfeld_spins_in_dft's_HSE06": {"C3": 0.61}, "Fermi levels at which our DFT code's HSE06 has it lowest of the charges that stayed at the defect, in eV over the valence edge of 4H-SiC where that layer comes nearest, in a gap of 3.13 eV": [0.0, 1.7], "place": "1.0 Å into the 4H-SiC from interface 2", "atoms_with_a_hole": [{"atom": "C3", "which": "0.0 Å from the defect's centre", "place": "1.0 Å into the 4H-SiC from interface 2", "bonds_angstrom": {"Si17": 1.848, "Si20": 1.86, "Si18": 1.882}, "bond_angles_degrees": [112, 114, 119], "iao_charge": -0.81, "size_check_eV": 0.0}, {"atom": "Si17", "which": "1.8 Å from the defect's centre", "place": "1.4 Å into the 4H-SiC from interface 2", "bonds_angstrom": {"C3": 1.848, "C32": 1.871, "C13": 1.875, "C2": 1.927}, "iao_charge": 1.05, "Si 2p shift, eV": {"HSE06": 0.23, "r²SCAN": 0.19}, "change_eV": {"HSE06": -0.04, "r²SCAN": -0.06}, "size_check_eV": 0.0}], "near_atoms_angstrom": {"C3": [0.0, 0.0, 0.0], "Si17": [-0.43, -1.74, 0.43], "Si20": [1.76, 0.46, 0.4], "Si18": [-1.37, 1.2, 0.47], "C35": [1.69, 0.5, 2.28], "O252": [-1.74, -0.21, -2.3], "C32": [-0.45, -1.73, 2.3], "C33": [-1.32, 1.23, 2.33], "C13": [-2.16, -2.13, -0.19], "C4": [-0.98, 2.89, -0.32], "C8": [2.1, 2.23, -0.32], "N7": [3.0, -0.78, -0.03], "C2": [0.84, -3.0, -0.29], "N14": [-3.05, 0.76, 0.02], "O270": [-1.01, 2.48, -1.71], "O275": [1.83, 2.04, -1.73], "Si217": [-2.05, -1.77, -2.0]}, "PBEsol's initial-state changes of the near atoms' lines, with no hole, eV": {"C3 1s": 0.47, "Si17 2p": -0.06, "Si20 2p": 0.03, "Si18 2p": -0.07, "C35 1s": 0.11, "O252 1s": 0.01, "C32 1s": 0.05, "C33 1s": 0.02, "C13 1s": -0.03, "C4 1s": -0.02, "C8 1s": 0.0, "N7 1s": 0.01, "C2 1s": 0.0, "N14 1s": -0.01, "O270 1s": -0.05, "O275 1s": -0.04, "Si217 2p": -0.02}}, {"charge": "−1", "net_spin_moment_mu_B": 0, "Fermi levels at which our DFT code's HSE06 has it lowest of the charges that stayed at the defect, in eV over the valence edge of 4H-SiC where that layer comes nearest, in a gap of 3.13 eV": [1.71, 3.13], "place": "0.9 Å into the 4H-SiC from interface 2", "atoms_with_a_hole": [{"atom": "C3", "which": "0.0 Å from the defect's centre", "place": "0.9 Å into the 4H-SiC from interface 2", "bonds_angstrom": {"Si17": 1.794, "Si20": 1.808, "Si18": 1.826}, "bond_angles_degrees": [109, 111, 115], "iao_charge": -1.19, "C 1s shift, eV": {"HSE06": -1.78, "r²SCAN": -1.74, "PBEsol": -1.6}, "parts_of_PBEsol's_shift_eV": {"initial_state": -1.53, "final_state": -0.07}, "change_eV": {"HSE06": -2.31, "r²SCAN": -2.3, "PBEsol": -2.09}, "parts_of_PBEsol's_change_eV": {"initial_state": -1.67, "final_state": -0.42}, "size_check_eV": -0.02}, {"atom": "Si17", "which": "1.8 Å from the defect's centre", "place": "1.4 Å into the 4H-SiC from interface 2", "bonds_angstrom": {"C3": 1.794, "C32": 1.896, "C13": 1.9, "C2": 1.956}, "iao_charge": 1.04, "Si 2p shift, eV": {"HSE06": -0.68, "r²SCAN": -0.69, "PBEsol": -0.61}, "parts_of_PBEsol's_shift_eV": {"initial_state": -0.7, "final_state": 0.09}, "change_eV": {"HSE06": -0.95, "r²SCAN": -0.94, "PBEsol": -0.87}, "parts_of_PBEsol's_change_eV": {"initial_state": -0.84, "final_state": -0.03}, "size_check_eV": -0.02}], "near_atoms_angstrom": {"C3": [0.0, 0.0, 0.0], "Si17": [-0.41, -1.66, 0.55], "Si20": [1.68, 0.44, 0.51], "Si18": [-1.3, 1.15, 0.58], "O252": [-1.91, -0.21, -2.29], "C35": [1.7, 0.51, 2.42], "C13": [-2.15, -2.12, -0.05], "C32": [-0.44, -1.74, 2.44], "C33": [-1.32, 1.24, 2.46], "C4": [-0.97, 2.89, -0.17], "C8": [2.1, 2.24, -0.18], "N7": [3.0, -0.78, 0.11], "C2": [0.85, -2.99, -0.14], "O270": [-1.01, 2.5, -1.57], "N14": [-3.03, 0.76, 0.15], "O275": [1.87, 2.09, -1.59], "Si217": [-2.06, -1.75, -1.86]}, "PBEsol's initial-state changes of the near atoms' lines, with no hole, eV": {"C3 1s": -1.67, "Si17 2p": -0.84, "Si20 2p": -0.76, "Si18 2p": -0.83, "O252 1s": -0.72, "C35 1s": -0.52, "C13 1s": -0.54, "C32 1s": -0.58, "C33 1s": -0.55, "C4 1s": -0.58, "C8 1s": -0.53, "N7 1s": -0.54, "C2 1s": -0.53, "O270 1s": -0.6, "N14 1s": -0.52, "O275 1s": -0.52, "Si217 2p": -0.57}}], "agreement_of_the_functionals_on_the_changes": {"margin": 0.1, "all methods": {"on_each_atom's_sign": {"agree": 2, "disagree": 0, "too_close_to_tell": 1}, "on_each_pair's_order": {"agree": 3, "disagree": 0}}, "r²SCAN against HSE06": {"on_each_atom's_sign": {"agree": 2, "disagree": 0, "too_close_to_tell": 1}, "on_each_pair's_order": {"agree": 3, "disagree": 0}, "mean_difference": 0.0, "mean_absolute_difference_as_percent_of_the_mean_size": 1.2, "mean_absolute_difference_in_changes_between_atoms_as_percent_of_their_mean_size": 1.3}, "PBEsol against HSE06": {"on_each_atom's_sign": {"agree": 2, "disagree": 0}, "on_each_pair's_order": {"agree": 1, "disagree": 0}, "mean_difference": 0.15, "mean_absolute_difference_as_percent_of_the_mean_size": 9.2, "mean_absolute_difference_in_changes_between_atoms_as_percent_of_their_mean_size": 10.3}}, "median minutes for one hole on 32 CPUs, with each functional starting from the last one's orbitals": {"PBEsol": 3.2, "r²SCAN": 4.3, "HSE06": 21.6}, "run_times": ["single points of the ground state in VASP, in PBEsol, then r²SCAN, then HSE06, 3 runs (282 to 283 atoms): 2,586 to 4,421 s each on 32 vCPUs (AMD EPYC, Intel Xeon).", "single points with a core hole in VASP, in PBEsol, then r²SCAN, then HSE06, 10 runs (282 to 283 atoms): 1,297 to 4,334 s each on 32 vCPUs (AMD EPYC, Intel Xeon).", "single points with a core hole in VASP, in PBEsol, then r²SCAN (282 atoms): 964 s on 32 vCPUs (Intel Xeon)."]}